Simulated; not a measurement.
{"formula": "Y6SnP2Se3", "space_group": "C2/m", "property": "relaxed structure and formation energy", "method": {"name": "r²SCAN", "program": "dft", "known_error": "On compounds other than oxides and halides in our tests, it missed measured formation enthalpies by 0.06 eV per atom and volumes by 1.6% on average. Its competing phases and elements may have used any of our builds. Put on one zero, their energies agreed within 0.13 meV per atom in nine of ten, but about one magnetic run in fifty ended in another state."}, "notes": ["A learned potential took the relaxation's first steps, and DFT finished it. No distortion of lower symmetry was looked for, except any that an order of spins or orbitals brings, so the crystal may be unstable against one.", "The values with spin–orbit coupling rest on a further run, with no atom moved. All the others leave it out.", "The hull is built from a list of measured and predicted phases of these elements, in the same method. Most of those were relaxed by a learned potential and then loosely by DFT, which in a few left the potential's cell as it was.", "In our tests the cohesive energies of 22 transition metals missed by 0.4 eV per atom on average, and a compound carries its elements' errors in proportion.", "The states at the Fermi level are averaged over about 0.1 eV.", "A label such as Y1 counts that element's sites, in the structure's order.", "Our list of phases has no other structure of this formula, so none was compared."], "structure": {"cell": {"a": 17.981, "b": 4.101, "c": 8.288, "beta": 103.48}, "sites": [["Y", "4i", 0.1691, 0, 0.1016], ["Y", "4i", 0.1724, 0, 0.5726], ["Y", "4i", 0.4942, 0, 0.7419], ["Sn", "2a", 0, 0, 0], ["P", "4i", 0.3316, 0, 0.6631], ["Se", "2c", 0, 0, 0.5], ["Se", "4i", 0.334, 0, 0.1682]], "relaxed_in": "r²SCAN", "before_relaxation": {"source": "a calculated one from the Alexandria database", "space_group": "C2/m", "cell": {"a": 18.014, "b": 4.098, "c": 8.319, "beta": 103.47}, "sites": [["Y", "4i", 0.1703, 0, 0.1037], ["Y", "4i", 0.173, 0, 0.5722], ["Y", "4i", 0.4937, 0, 0.7397], ["Sn", "2a", 0, 0, 0], ["P", "4i", 0.3318, 0, 0.663], ["Se", "2c", 0, 0, 0.5], ["Se", "4i", 0.3348, 0, 0.1681]]}}, "values": {"formation_energy_eV_per_atom": -1.828, "energy_above_hull_meV_per_atom": 30, "cohesive_energy_eV_per_atom": 5.36, "band_gap_eV": 0.0, "states_at_fermi_level_per_eV_per_atom": 0.32, "unenhanced_sommerfeld_coefficient_mJ_per_K2_per_mol_of_atoms": 0.75, "density_g_per_cm3": 5.31, "volume_Å3_per_atom": 24.76, "magnetic_order": "none", "formation_energy_with_spin_orbit_eV_per_atom": -1.828, "band_gap_with_spin_orbit_eV": 0.0, "states_at_fermi_level_with_spin_orbit_per_eV_per_atom": 0.32, "dimensions_of_bonding": 3, "is_polar": false, "nearest_neighbours_Å": {"Y–P": 2.78, "Y–Se": 2.89, "Y–Sn": 2.95}, "neighbours": {"Y1": "2 P at 2.83 Å, 3 Se (1 at 2.89 and 2 at 3.02 Å) and 1 Sn at 2.96 Å", "Y2": "3 P (1 at 2.78 and 2 at 2.82 Å) and 3 Se (2 at 2.99 and 1 at 3.02 Å) [YP₃Se₃ octahedron, angles 86 to 93°]", "Y3": "1 P at 2.84 Å, 3 Se (2 at 2.89 and 1 at 3.00 Å) and 2 Sn at 2.95 Å [YPSe₃, with angles of 88, 91, 92 and 179°]", "Sn": "6 Y (4 at 2.95 and 2 at 2.96 Å) [octahedron, angles 86 to 94°]", "P": "6 Y at 2.78 to 2.84 Å", "Se1": "6 Y (4 at 2.89 and 2 at 3.02 Å)", "Se2": "6 Y at 2.89 to 3.02 Å"}, "shortest_distances_of_other_pairs_Å": {"Y–Y": 3.87}, "lowest_mixture_of_other_formulas": [{"formula": "Y2PSe", "space_group": "R-3m", "share_of_atoms": 0.667, "formation_energy_eV_per_atom": -2.048, "structure_is_by_analogy": true}, {"formula": "Y2SnSe", "space_group": "I4_1/amd", "share_of_atoms": 0.333, "formation_energy_eV_per_atom": -1.479, "structure_is_from": "Alexandria"}], "energy_above_that_mixture_meV_per_atom": 30}, "notes_on_the_results": {"notes": ["Through its 2 P and 3 Se, Y1 shares edges with 8 Y, and corners with 9 Y (Y–P/Se–Y 91 to 178°). Through its 3 P and 3 Se, Y2 shares edges with 12 Y, and corners with 6 Y (Y–P/Se–Y 177 to 180°). Through its 1 P and 3 Se, Y3 shares edges with 5 Y, and corners with 10 Y (Y–P/Se–Y 91 to 180°). That count leaves out Sn.", "The formation energy is relative to hcp Y (ferromagnetic in r²SCAN, unlike the real metal; the moments lower that metal by about 40 meV per Y atom), grey Sn, black P (measured enthalpies usually start from red P or else from white P, which lies higher) and trigonal Se.", "No lower state came from starting with parallel spins."]}, "run_times": {"relaxation_and_ground_state": ["The learned potential PET-MAD, first guess at the structure, which DFT may not use (12 atoms): 13 s on 4 vCPUs (AMD EPYC).", "r²SCAN single point, 2 runs (12 atoms): 17 s (135 k-points, light settings) and 19 s (36 k-points, spin-polarised) on 4 vCPUs (AMD EPYC).", "r²SCAN single point, 3 runs (12 atoms): from 10 s (135 k-points, spin-polarised, light settings) to 13 s (288 k-points) on 16 vCPUs (AMD EPYC), summing to 36 s.", "r²SCAN relaxation (12 atoms, 135 k-points, 4 steps): 14 s on 16 vCPUs (AMD EPYC).", "r²SCAN single point with band energies (12 atoms, 160 k-points, bands at 225 k-points): 17 s on 16 vCPUs (AMD EPYC).", "r²SCAN single point with density of states (12 atoms, 80 k-points, 640-point k-mesh for the density of states): 16 s on 16 vCPUs (AMD EPYC).", "r²SCAN+SOC single point with density of states (12 atoms, 80 k-points, 640-point k-mesh for the density of states): 50 s on 16 vCPUs (AMD EPYC).", "Together these used 39 vCPU-minutes."]}}